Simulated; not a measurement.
{"formula": "Sr2TiPt4Ga3", "space_group": "P-4m2", "property": "magnetic ground state among collinear orders", "method": {"name": "r²SCAN", "program": "dft", "known_error": "On metals with no moment on V to Ni or in an f shell in our tests, it told rightly whether a magnet has a net moment or is an antiferromagnet in 4 of 7, gave moments to 7 of 18 that have no magnetic order, and made weak magnets' moments several times too large. Its competing phases and elements may have used any of our builds. Put on one zero, their energies agreed within 0.13 meV per atom in nine of ten, but about one magnetic run in fifty ended in another state."}, "notes": ["The moments are spins alone, and a site's is that within a sphere whose radius is about 0.4 of its atom's shortest bond.", "The values with spin–orbit coupling rest on a further run, with no atom moved and the spins started along c. All the others leave it out."], "caution": "Some of these results are doubtful; see the notes after them.", "values": {"magnetic_order": "antiferromagnetic", "kind_of_order_is_decided_in_this_method": true, "net_moment_μB_per_formula_unit": 0.0, "site_moments_μB": {"Ti": [0.32, -0.32]}, "with_spin_orbit": {"sizes_of_spin_moments_μB": {"Ti": 0.19}}, "without_it_on_the_same_k_points": {"sizes_of_spin_moments_μB": {"Ti": 0.3}}, "list_of_orders": [{"order": "the ground state's order (spins opposed in all of the Ti–Ti pairs at 4.21 Å and all at 11.09 Å)", "energy_meV_per_magnetic_atom": -12.0}, {"order": "spins opposed in all of the Ti–Ti pairs at 4.21 Å and none at 11.09 Å", "energy_meV_per_magnetic_atom": -8.7}, {"order": "spins opposed in none of the Ti–Ti pairs at 4.21 Å and all at 11.09 Å", "energy_meV_per_magnetic_atom": -0.8}, {"order": "parallel spins (0.2 μB on Ti)", "energy_meV_per_magnetic_atom": 0}]}, "structure": {"cell": {"a": 4.21, "c": 11.088}, "sites": [["Sr", "2g", 0, 0.5, 0.2565], ["Ti", "1a", 0, 0, 0], ["Pt", "1c", 0.5, 0.5, 0.5], ["Pt", "1d", 0, 0, 0.5], ["Pt", "2g", 0, 0.5, 0.8628], ["Ga", "1b", 0.5, 0.5, 0], ["Ga", "2g", 0, 0.5, 0.6294]], "relaxed_in": "r²SCAN", "starting_structure": "a calculated one from the Alexandria database"}, "ground_state": {"method": "r²SCAN", "program": "dft", "energy_above_hull_meV_per_atom": 33}, "notes_on_the_results": {"notes": ["By their coarse meshes of k-points, the list's energies can be several meV off.", "Spins are opposed in all of the Ti–Ti pairs at 4.21 Å and in none at 5.95 Å. The spins form alternating (111) layers, 2.9 Å apart. DFT often gives a metal weak moments that the real one lacks, so this one's may not be real.", "This is the lowest state found from seven collinear starts. The list's distances and energies, per Ti, are from rougher runs with fewer k-points, on the structure relaxed from parallel spins. With the full k-points, and relaxed only where that promised a gain, this state lies 9.9 meV per Ti below parallel spins. Relaxing this order promised next to no gain, so its structure is the one to which the parallel start relaxed. The list leaves out the state without moments, which lies at +3.9.", "Spin–orbit coupling takes the ground state's density of states at the Fermi level from 0.42 to 0.51 per eV per atom."]}}